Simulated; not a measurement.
{"formula": "CoCO3", "space_group": "R-3c", "property": "shifts of the vibrations at Γ with pressure", "method": {"name": "harmonic modes at Γ, from force constants by displacements in r²SCAN+U, in cells with 2% less and more volume, with the shape and atoms relaxed, in the same magnetic order", "program": "The DFT code, with our own scripts for the modes and their slopes", "known_error": "We haven't tested a magnet's slopes against measurement, but in 14 insulators without moments, half of 62 measured slopes, all under 10 cm⁻¹ per GPa, were met within 0.4."}, "notes": ["A Grüneisen parameter is −d ln ν/d ln V, and a slope is that times the frequency over the bulk modulus, both at zero pressure and 0 K.", "Polar modes are taken at their transverse frequencies.", "In our tests, two codes' Grüneisen parameters differed by up to 0.15 for lines above 170 cm⁻¹, and mostly by up to 0.4 for those from 90 to 150, and none under 90 was compared.", "The remaining notes are on the crystal's structure and ground state.", "In our tests on oxides, the gap in r²SCAN with a U missed measured ones by 0.5 eV on average, and was about as often too wide as too narrow.", "r²SCAN+U can choose the wrong magnetic order, or give one to a crystal that really has none."], "values": {"highest_mode_slope_cm-1_per_GPa": 4.0, "highest_mode_gruneisen_parameter": 0.36, "least_gruneisen_parameter_of_modes_from_50_cm-1": -0.04, "modes": [{"frequency_cm-1": 177, "symmetry": "A2u", "allowed_in": "infrared", "gruneisen_parameter": 1.0, "slope_cm-1_per_GPa": 1.4, "kinetic_energy_and_motion": "O 52%, Co 41%"}, {"frequency_cm-1": 205, "symmetry": "Eu", "allowed_in": "infrared", "gruneisen_parameter": 0.19, "slope_cm-1_per_GPa": 0.3, "kinetic_energy_and_motion": "Co 53%, O 46%"}, {"frequency_cm-1": 216, "symmetry": "Eg", "allowed_in": "Raman", "gruneisen_parameter": 2.25, "slope_cm-1_per_GPa": 3.8, "kinetic_energy_and_motion": "O 82%, C 18%; shifts CO₃ groups"}, {"frequency_cm-1": 227, "symmetry": "Eu", "allowed_in": "infrared", "gruneisen_parameter": 2.08, "slope_cm-1_per_GPa": 3.7, "kinetic_energy_and_motion": "Co 62%, O 38%"}, {"frequency_cm-1": 234, "symmetry": "A1u", "allowed_in": "neither Raman nor infrared", "gruneisen_parameter": 1.27, "slope_cm-1_per_GPa": 2.3, "kinetic_energy_and_motion": "Co 100%"}, {"frequency_cm-1": 306, "symmetry": "A2g", "allowed_in": "neither Raman nor infrared", "gruneisen_parameter": 1.4, "slope_cm-1_per_GPa": 3.4, "kinetic_energy_and_motion": "O 89%; shifts CO₃ groups"}, {"frequency_cm-1": 318, "symmetry": "Eg", "allowed_in": "Raman", "gruneisen_parameter": 1.82, "slope_cm-1_per_GPa": 4.5, "kinetic_energy_and_motion": "O 99%; turns CO₃ groups"}, {"frequency_cm-1": 327, "symmetry": "Eu", "allowed_in": "infrared", "gruneisen_parameter": 2.45, "slope_cm-1_per_GPa": 6.3, "kinetic_energy_and_motion": "O 57%, Co 36%; stretches Co–O"}, {"frequency_cm-1": 372, "symmetry": "A2u", "allowed_in": "infrared", "gruneisen_parameter": 2.16, "slope_cm-1_per_GPa": 6.3, "kinetic_energy_and_motion": "O 86%; turns CO₃ groups"}, {"frequency_cm-1": 411, "symmetry": "A2g", "allowed_in": "neither Raman nor infrared", "gruneisen_parameter": 1.79, "slope_cm-1_per_GPa": 5.7, "kinetic_energy_and_motion": "O 86%; turns CO₃ groups"}, {"frequency_cm-1": 726, "symmetry": "Eg", "allowed_in": "Raman", "gruneisen_parameter": 0.34, "slope_cm-1_per_GPa": 1.9, "kinetic_energy_and_motion": "O 94%; bends CO₃ groups"}, {"frequency_cm-1": 743, "symmetry": "Eu", "allowed_in": "infrared", "gruneisen_parameter": 0.43, "slope_cm-1_per_GPa": 2.5, "kinetic_energy_and_motion": "O 93%; bends CO₃ groups"}, {"frequency_cm-1": 852, "symmetry": "A2u", "allowed_in": "infrared", "gruneisen_parameter": -0.04, "slope_cm-1_per_GPa": -0.3, "kinetic_energy_and_motion": "C 78%, O 22%; bends CO₃ groups"}, {"frequency_cm-1": 857, "symmetry": "A2g", "allowed_in": "neither Raman nor infrared", "gruneisen_parameter": -0.04, "slope_cm-1_per_GPa": -0.2, "kinetic_energy_and_motion": "C 75%, O 25%; bends CO₃ groups"}, {"frequency_cm-1": 1094, "symmetry": "A1g", "allowed_in": "Raman", "gruneisen_parameter": 0.33, "slope_cm-1_per_GPa": 2.8, "kinetic_energy_and_motion": "O 100%; stretches C–O symmetrically"}, {"frequency_cm-1": 1097, "symmetry": "A1u", "allowed_in": "neither Raman nor infrared", "gruneisen_parameter": 0.35, "slope_cm-1_per_GPa": 3.0, "kinetic_energy_and_motion": "O 100%; stretches C–O symmetrically"}, {"frequency_cm-1": 1405, "symmetry": "Eu", "allowed_in": "infrared", "gruneisen_parameter": 0.38, "slope_cm-1_per_GPa": 4.1, "kinetic_energy_and_motion": "C 74%, O 26%; stretches C–O antisymmetrically"}, {"frequency_cm-1": 1410, "symmetry": "Eg", "allowed_in": "Raman", "gruneisen_parameter": 0.36, "slope_cm-1_per_GPa": 4.0, "kinetic_energy_and_motion": "C 76%, O 24%; stretches C–O antisymmetrically"}], "bulk_modulus_GPa": 128, "percent_change_of_axes_for_1_percent_of_volume": {"a": 0.21, "c": 0.58}}, "measured": ["Measured: bulk modulus 125 GPa (calcite structure, powder, 300 K, high-pressure energy-dispersive XRD).", "Measured: bulk modulus 125 GPa."], "structure": {"cell": {"a": 4.673, "c": 14.862}, "sites": [["Co", "6b", 0, 0, 0], ["C", "6a", 0, 0, 0.25], ["O", "18e", 0.275, 0, 0.25]], "relaxed_in": "r²SCAN+U (U = 2.3 eV on Co)", "starting_structure": "a measured one from the Crystallography Open Database"}, "ground_state": {"method": "r²SCAN+U", "program": "dft", "energy_above_hull_meV_per_atom": 0, "magnetic_order": "antiferromagnetic"}, "notes_on_the_results": {"notes": ["A separate calculation of its harmonic spectrum, by frozen waves, found no imaginary mode at its own wavevectors."]}, "run_times": {"this_property": ["r²SCAN+U relaxation in a fixed cell, 5 runs (10 atoms, 448 k-points, spin-polarised): from 9 s (2 steps) to 17 s (3 steps) on 16 vCPUs (AMD EPYC), summing to 59 s.", "r²SCAN+U finite-difference Γ-point phonons with their ground state, 3 runs (10 atoms, 100 k-points, spin-polarised): 70 s to 1.7 min each on 16 vCPUs (Intel Xeon), summing to 4.6 min.", "Together these used 89 vCPU-minutes."]}}